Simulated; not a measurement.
{"formula": "PdS2", "space_group": "Pbca", "property": "the band gap in LAK, TASK, mTASK or HLE17, semilocal stand-ins for a hybrid", "method": {"name": "a meta-GGA made for gaps, starting from the crystal as relaxed in r²SCAN+rVV10", "program": "VASP 6.6.1", "settings": {"functional": "HLE17"}, "run_in": "HLE17", "in_general": "Each meta-GGA is self-consistent on the ground state's structure and magnetic order, without spin–orbit coupling. In our tests against measured gaps, mean errors for s–p semiconductors and wide-gap insulators were: TASK +0.1 and −0.5 eV, mTASK +0.4 and +0.5, LAK −0.2 and −2.4, HLE17 −0.3 and −1.7, and r²SCAN −0.6 and −2.5. All were low for oxides with empty d shells, and TASK averaged −0.7 in oxides and fluorides. VASP gives the levels, and our own scripts find the band edges. Any check in GPAW calls Libxc through a wrapper of our own for LAK and HLE17, and makes some of its PAW files afresh.", "caveats": ["HLE17's authors scaled its exchange and correlation empirically, partly to match semiconductors' measured band gaps, and this crystal may have been among those used."]}, "values": {"band_gap_in_HLE17_in_eV": 0.15, "excess_of_the_least_direct_gap_over_the_band_gap_in_HLE17_in_eV": 0.88}, "structure": {"cell": {"a": 5.479, "b": 5.562, "c": 7.512}, "sites": [["Pd", "4a", 0, 0, 0], ["S", "8c", 0.1049, 0.1104, 0.4175]], "relaxed_in": "r²SCAN+rVV10", "starting_structure": "a measured one from the Crystallography Open Database"}, "notes_on_the_results": {"notes": ["Band gap in HLE17, by VASP, on the structure that r²SCAN+rVV10 gave: 0.15 eV, indirect, from Γ to a point near k = (0.44, 0.46, 0). The least direct gap is 1.04 eV, at a point near k = (0.21, 0, 0). Here k is in the reciprocal axes of the conventional cell.", "Band gap in r²SCAN+rVV10 itself, by our DFT code in the ground state: 0.07 eV, indirect, from Γ to a point near k = (0.4, 0.46, 0)."]}, "run_times": {"this_calculation": ["VASP, HLE17 ground state and band-edge search (12 atoms, 90 k-points): 6.6 min on 16 vCPUs (Intel Xeon)."]}}